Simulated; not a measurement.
{"formula": "Tb2Rh3Si5", "space_group": "C2/c", "property": "electric field gradients and quadrupole couplings", "method": {"name": "r²SCAN", "program": "our DFT code", "known_error": "In our tests on 74 crystals, 83 quadrupole couplings of various elements lay typically 10% from the measured ones, and within 25% four times in five, though small ones can be far off."}, "notes": ["The gradients are for atoms at rest. Vzz is the tensor's principal value of largest size. A site's number counts its element's sites in the structure's order.", "In our tests on five metals of lanthanides with 4f in the core, each relaxed in both codes, our DFT code's and VASP's gradients at atoms other than the lanthanide and Pt differed by up to a quarter, and small ones and their asymmetries by more.", "The remaining notes are on the crystal's structure and ground state.", "Tb is calculated as trivalent, with its 4f electrons held in the core, so their moment and levels are left out. Its PAW file is pslibrary's, regenerated with an added f projector that was set by agreement with VASP."], "caution": "Some of these results are doubtful; see the notes after them.", "structure": {"cell": {"a": 11.083, "b": 11.772, "c": 5.669, "beta": 118.29}, "sites": [["Tb", "8f", 0.2327, 0.1338, 0.2384], ["Rh", "4e", 0, 0.5021, 0.25], ["Rh", "8f", 0.1009, 0.1394, 0.6262], ["Si", "4e", 0, 0.0114, 0.25], ["Si", "4e", 0, 0.2757, 0.25], ["Si", "4e", 0, 0.7113, 0.25], ["Si", "8f", 0.1609, 0.3954, 0.1605]], "relaxed_in": "r²SCAN", "starting_structure": "a calculated one from the Materials Project"}, "values": {"sites": {"Tb": {"Vzz_1e21_V_per_m2": null}, "Rh1": {"Vzz_1e21_V_per_m2": -6.25, "asymmetry": 0.11, "Vzz_axis": "at 44° to its shortest bond (to Si)"}, "Rh2": {"Vzz_1e21_V_per_m2": 4.86, "asymmetry": 0.81, "Vzz_axis": "at 54° to its shortest bond (to Si)"}, "Si1": {"Vzz_1e21_V_per_m2": -2.77, "asymmetry": 0.7}, "Si2": {"Vzz_1e21_V_per_m2": -2.42, "asymmetry": 0.07}, "Si3": {"Vzz_1e21_V_per_m2": 4.75, "asymmetry": 0.34}, "Si4": {"Vzz_1e21_V_per_m2": -3.5, "asymmetry": 0.37}}}, "ground_state": {"method": "r²SCAN", "program": "our DFT code", "energy_above_hull_meV_per_atom": 0, "magnetic_order_without_4f_moments": "none"}, "notes_on_the_results": {"notes": ["In 10²¹ V/m², Vzz comes out as −3.4 (asymmetry 0.44) at Tb. That isn't given as a value, since the 4f electrons are frozen as a round shell, which leaves out their own gradient.", "By Löwdin's projections, Rh1's d orbitals hold 8.37 electrons, and dxy + dx²−y² − (dxz + dyz)/2 − dz² is −0.09, with z along the axis of Vzz; Rh2's d orbitals hold 8.40 electrons, and dxy + dx²−y² − (dxz + dyz)/2 − dz² is +0.02, with z along the axis of Vzz. These counts move charge from anions to cations, so they compare only between sites with like neighbours, and to about 0.03 electron. A positive imbalance makes Vzz more positive, but uneven p orbitals, which aren't counted, often outweigh it.", "At Si1, Si2, Si3 and Si4, a coarser mesh of k-points may change the gradient by up to a quarter, or by 0.04 × 10²¹ V/m² where it is small.", "Where the asymmetry is near 1, Vzz's sign and axis say little."]}, "run_times": {"this_property": ["Our DFT code, r²SCAN single point with electric field gradients, 2 runs (20 atoms): 21 s (288 k-points) and 33 s (660 k-points) on 16 vCPUs (AMD EPYC).", "Our DFT code, r²SCAN single point (20 atoms, 288 k-points): 34 s on 16 vCPUs (AMD EPYC).", "Together these used 23 vCPU-minutes."]}}